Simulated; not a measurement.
{"material": "amorphous SiO₂/largely crystalline HfO₂ with an oxide layer of 75% Tc and 25% Be", "family": "dipole layers between amorphous silica and largely crystalline hafnia", "design": {"dopant": "Be", "codopant": "Tc", "share": 75}, "added_cations_1e14_per_cm2": {"Be": 1.81, "Tc": 5.44}, "method": "Learned potentials made this structure. NEP89 quenched the two films, and PET-MAD relaxed them, and then, with every mass set to 25 u, melted the middle of the stack at 5000 K, held it at 3200 K for 4.5 ps, cooled it to 1400 K in 9 ps and then to 100 K, and relaxed it. r²SCAN at 500 eV (PAW, Γ point, dipole correction) then relaxed it for up to 12 steps, towards 0.12 eV/Å. Atoms tagged 0 stayed where the potentials put them, and those tagged 2 moved as one body. The undoped stacks' and crystalline oxides' values were calculated beforehand in the DFT code, with the same PAW files. A threshold shift is the vacuum step of a blank, which is the same stack with a layer of HfO₂, less this stack's. In trials with Tc alone, no chain of bonds joined the silica to the hafnia in 8 of 11 cells. The shift of such a cell is that of two separate faces with the oxide between them, and not of a bonded gate stack.", "check_against_measurements": "This method missed its check: for six elements, differences between mean shifts were 0.32 V off, where 0.25 was allowed and predicting no change gives 0.44. That supports a large change's direction, and not its size. The other quantities are unchecked. No measured shift was compared for Be. No measured shift was compared for Tc.", "limits": "There is no silicon channel, gate metal or fixed charge, and the layer was put at the interface by hand. The potentials have no explicit long-range electrostatics. PET-MAD's energies favour large dipoles more than r²SCAN's do, so it probably exaggerates differences between layers. The slab's free faces can set its gap. The melt's height is fixed by an assumed volume for each oxide, which the added thickness mostly repeats.", "note": "This is one small glass. Its step scatters from glass to glass by 0.6 to 1.2 V, depending on the layer, so only the mean of many is a prediction. A state's shares are as the DFT code divides it among the atoms, and another division would give other shares.", "zero_of_the_shifts": "The blank only adds HfO₂ to HfO₂, which should shift nothing, yet its vacuum step lies 0.26 ± 0.05 V from that of the stack with no layer, for an unknown cause. So the zero of these shifts is unsure by about that much, and those from the blank were mostly more negative than the measured ones.", "left_out_of_the_mean_because": "the gap was under 0.2 eV", "r2SCAN": {"vacuum_step_hafnia_less_silica_eV": -3.057, "slab_gap_eV": 0.011, "highest_filled_state_shares": {"Si": 0.02, "O": 0.96, "Hf": 0.0, "Tc": 0.01, "Be": 0.01}, "lowest_empty_state_shares": {"Si": 0.0, "O": 0.43, "Hf": 0.04, "Tc": 0.53, "Be": 0.0}, "threshold_shift_V": 1.638, "largest_force_left_eV_per_angstrom": 0.791, "dopants": {"Be": {"effective_coordination_number": 2.68, "oxygen_bond_angstrom": 1.514, "share_of_its_oxygens_on_Si": 0.5, "share_of_its_oxygens_on_Hf": 0.17}, "Tc": {"effective_coordination_number": 4.24, "oxygen_bond_angstrom": 1.759, "share_of_its_oxygens_on_Si": 0.11, "share_of_its_oxygens_on_Hf": 0.44}}, "Si_O_Si_bridges": 45, "oxygens_on_one_Si": 6, "O_O_bonds": 0}, "structure_from_the_learned_potentials": {"cell_angstrom": [10.5, 10.5, 31.0], "elements": "Si O O Si Si Si Si O O Si Si O Si O O O O O O Si O O Si O O O O Si O Si O Si O O O O O O Si O O O Si O Si O Si Si O Si O Si Si O O Si O O O O O O O Si O Si O O O O O O O O O Hf Hf Hf O O O Hf O Hf O Hf O Hf Hf Hf O O O Hf O O Hf Hf O O Hf Hf O O O Hf O O Hf O O Hf O O O O O Hf Hf O O Hf O O Hf O O Hf Hf O O O O O O O O O O O Hf O O O O O Tc O Tc O O O O Tc O O O O Be Be O O O O O O Tc O O O O O Tc Tc O", "tags": "0001100000110101011101100110010111110111010011111000110111100100101010101212122222122221221121121121212111221112112121221122122221112112112111221111111111111111111111111111111", "positions_angstrom": [[0.76, 0.581, 5.779], [4.452, 4.374, 7.945], [8.65, 3.185, 6.668], [3.603, 3.467, 11.996], [9.35, 3.888, 10.394], [4.683, 7.5, 6.479], [5.706, 1.906, 5.872], [0.191, 9.733, 6.486], [2.17, 0.05, 5.127], [8.631, 1.666, 6.079], [6.065, 7.152, 10.39], [4.469, 7.222, 10.182], [9.533, 9.768, 7.628], [8.46, 7.235, 12.626], [4.379, 6.017, 5.866], [0.244, 3.535, 11.149], [1.183, 1.844, 6.704], [1.75, 0.058, 10.802], [4.961, 3.837, 12.729], [7.952, 1.698, 11.683], [5.341, 3.475, 5.607], [5.718, 10.113, 9.11], [6.324, 3.651, 13.584], [3.704, 10.429, 7.382], [3.813, 7.754, 7.834], [4.37, 10.078, 11.367], [8.683, 5.072, 11.23], [9.352, 4.511, 7.272], [2.787, 3.875, 5.968], [0.731, 3.716, 12.705], [4.206, 8.718, 5.488], [7.749, 5.83, 12.299], [10.344, 9.836, 9.044], [7.257, 4.995, 13.591], [7.282, 2.57, 12.838], [8.359, 2.599, 10.387], [7.197, 1.58, 5.329], [6.545, 8.569, 11.004], [3.214, 4.36, 9.037], [6.354, 6.055, 11.499], [8.646, 0.603, 7.322], [3.773, 3.96, 10.465], [1.56, 3.396, 6.916], [2.054, 3.38, 8.461], [3.171, 7.298, 9.234], [1.141, 1.88, 18.35], [9.785, 8.151, 12.779], [3.242, 0.677, 10.954], [1.972, 8.284, 9.646], [7.62, 7.162, 7.627], [9.89, 1.242, 5.086], [4.726, 0.668, 8.412], [5.87, 9.982, 10.735], [0.606, 2.252, 13.432], [8.622, 8.436, 7.624], [0.854, 9.317, 10.222], [6.995, 6.835, 9.084], [3.788, 1.32, 9.543], [3.276, 1.873, 12.019], [9.582, 4.357, 8.868], [0.354, 4.46, 6.637], [10.427, 8.62, 11.341], [4.675, 0.869, 5.152], [4.265, 4.461, 6.321], [3.344, 6.994, 12.829], [3.661, 10.243, 5.757], [2.53, 5.826, 9.093], [8.454, 5.859, 7.043], [0.359, 7.44, 13.685], [5.608, 1.663, 7.489], [9.325, 1.047, 12.209], [6.298, 7.531, 6.74], [10.07, 5.067, 22.234], [6.535, 1.578, 25.912], [7.543, 8.7, 21.848], [5.097, 1.577, 24.386], [6.011, 1.622, 20.677], [10.352, 5.072, 24.382], [6.209, 10.326, 24.099], [8.98, 5.071, 25.85], [3.683, 6.832, 23.906], [10.347, 1.576, 24.383], [4.853, 5.167, 22.238], [5.094, 8.578, 24.392], [3.681, 10.33, 23.904], [7.682, 10.325, 25.484], [8.941, 3.316, 23.898], [3.423, 6.776, 21.782], [7.685, 6.824, 25.484], [7.685, 3.321, 25.482], [9.31, 9.519, 13.566], [2.305, 4.142, 12.669], [3.724, 8.582, 25.864], [7.262, 0.324, 18.025], [9.837, 3.575, 20.081], [8.935, 6.826, 23.899], [3.399, 10.236, 21.818], [8.755, 10.435, 21.793], [1.283, 8.577, 25.911], [6.655, 6.966, 20.534], [2.432, 6.826, 25.488], [8.737, 3.325, 21.775], [6.218, 3.325, 24.091], [10.129, 1.644, 22.116], [2.302, 1.486, 21.94], [3.339, 3.307, 21.815], [0.968, 3.324, 24.091], [6.54, 5.072, 25.912], [0.918, 1.447, 20.405], [2.056, 10.191, 20.224], [10.076, 10.261, 20.264], [2.434, 3.324, 25.485], [9.812, 0.922, 15.355], [7.001, 3.3, 17.289], [0.961, 6.826, 24.098], [4.843, 8.368, 22.072], [0.959, 10.327, 24.098], [8.565, 6.844, 21.79], [2.43, 10.328, 25.488], [8.976, 8.576, 25.854], [4.273, 5.796, 19.842], [0.803, 5.138, 20.526], [3.725, 1.577, 25.86], [3.69, 3.323, 23.902], [6.115, 4.914, 20.554], [6.21, 6.827, 24.1], [1.288, 5.074, 25.911], [10.346, 8.577, 24.384], [5.101, 5.074, 24.387], [2.769, 6.853, 17.516], [7.364, 10.443, 20.264], [10.02, 8.602, 22.293], [8.931, 10.327, 23.897], [4.79, 3.297, 20.436], [4.751, 1.556, 22.304], [6.536, 8.576, 25.914], [5.007, 10.256, 20.581], [2.267, 5.109, 22.049], [1.283, 1.58, 25.912], [5.79, 1.288, 18.689], [0.808, 8.557, 20.716], [1.85, 5.91, 15.045], [3.729, 5.075, 25.856], [8.975, 1.571, 25.857], [9.578, 3.972, 17.268], [1.523, 3.383, 16.057], [4.169, 6.9, 18.411], [6.744, 8.826, 18.658], [6.224, 8.815, 20.388], [4.382, 8.407, 19.254], [3.465, 3.471, 17.866], [7.562, 5.053, 21.978], [1.273, 10.265, 13.816], [3.32, 6.767, 14.502], [1.968, 6.917, 20.26], [3.482, 8.275, 15.267], [7.769, 5.14, 18.986], [1.152, 4.896, 18.406], [0.594, 6.025, 14.119], [6.552, 2.278, 16.024], [5.934, 3.114, 15.01], [7.271, 3.204, 20.256], [7.02, 0.862, 16.228], [6.853, 0.623, 11.234], [2.259, 8.533, 22.171], [5.498, 6.615, 17.448], [8.346, 3.585, 18.328], [1.88, 3.334, 20.378], [9.924, 6.908, 20.335], [4.635, 5.8, 14.958], [10.425, 4.809, 13.517], [8.626, 1.763, 18.566], [10.321, 0.594, 13.791], [1.797, 3.411, 17.696], [7.576, 1.602, 22.107]]}, "structure_after_r2SCAN": {"cell_angstrom": [10.5, 10.5, 31.0], "elements": "Si O O Si Si Si Si O O Si Si O Si O O O O O O Si O O Si O O O O Si O Si O Si O O O O O O Si O O O Si O Si O Si Si O Si O Si Si O O Si O O O O O O O Si O Si O O O O O O O O O Hf Hf Hf O O O Hf O Hf O Hf O Hf Hf Hf O O O Hf O O Hf Hf O O Hf Hf O O O Hf O O Hf O O Hf O O O O O Hf Hf O O Hf O O Hf O O Hf Hf O O O O O O O O O O O Hf O O O O O Tc O Tc O O O O Tc O O O O Be Be O O O O O O Tc O O O O O Tc Tc O", "tags": "0001100000110101011101100110010111110111010011111000110111100100101010101212122222122221221121121121212111221112112121221122122221112112112111221111111111111111111111111111111", "positions_angstrom": [[0.76, 0.581, 5.779], [4.452, 4.374, 7.945], [8.65, 3.185, 6.668], [3.717, 3.437, 12.023], [9.423, 3.91, 10.398], [4.683, 7.5, 6.479], [5.706, 1.906, 5.872], [0.191, 9.733, 6.486], [2.17, 0.05, 5.127], [8.631, 1.666, 6.079], [6.105, 7.186, 10.405], [4.504, 7.258, 10.215], [9.533, 9.768, 7.628], [8.571, 7.223, 12.666], [4.379, 6.017, 5.866], [0.352, 3.666, 11.151], [1.183, 1.844, 6.704], [1.776, 0.065, 10.813], [5.073, 3.705, 12.84], [8.043, 1.672, 11.678], [5.341, 3.475, 5.607], [5.737, 10.133, 9.124], [6.482, 3.592, 13.648], [3.704, 10.429, 7.382], [3.813, 7.754, 7.834], [4.414, 10.102, 11.383], [8.703, 5.033, 11.28], [9.352, 4.511, 7.272], [2.787, 3.875, 5.968], [0.857, 3.81, 12.7], [4.206, 8.718, 5.488], [7.79, 5.846, 12.329], [10.358, 9.836, 9.046], [7.293, 5.011, 13.628], [7.496, 2.581, 12.871], [8.528, 2.552, 10.408], [7.197, 1.58, 5.329], [6.604, 8.602, 11.012], [3.241, 4.334, 9.056], [6.404, 6.105, 11.537], [8.646, 0.603, 7.322], [3.855, 3.93, 10.486], [1.56, 3.396, 6.916], [2.054, 3.38, 8.461], [3.211, 7.292, 9.244], [0.53, 2.1, 19.409], [9.874, 8.173, 12.772], [3.271, 0.68, 10.957], [2.015, 8.286, 9.663], [7.62, 7.162, 7.627], [9.89, 1.242, 5.086], [4.726, 0.668, 8.412], [5.906, 10.005, 10.739], [0.544, 2.374, 13.445], [8.622, 8.436, 7.624], [0.894, 9.329, 10.194], [7.015, 6.844, 9.098], [3.8, 1.326, 9.55], [3.29, 1.866, 12.038], [9.582, 4.357, 8.868], [0.354, 4.46, 6.637], [10.471, 8.634, 11.332], [4.675, 0.869, 5.152], [4.265, 4.461, 6.321], [4.101, 7.236, 13.545], [3.661, 10.243, 5.757], [2.581, 5.811, 9.175], [8.454, 5.859, 7.043], [0.54, 7.485, 13.615], [5.608, 1.663, 7.489], [9.4, 0.903, 12.188], [6.298, 7.531, 6.74], [9.652, 5.371, 23.264], [6.118, 1.839, 26.932], [7.126, 8.921, 22.869], [4.68, 1.838, 25.406], [5.634, 1.811, 21.651], [9.935, 5.333, 25.402], [5.792, 10.587, 25.119], [8.562, 5.332, 26.87], [3.266, 7.093, 24.926], [9.93, 1.837, 25.403], [4.416, 5.521, 23.117], [4.677, 8.839, 25.411], [3.264, 10.591, 24.923], [7.265, 10.586, 26.504], [8.524, 3.578, 24.918], [3.025, 7.129, 22.812], [7.268, 7.086, 26.504], [7.268, 3.583, 26.502], [9.442, 9.498, 13.65], [2.443, 4.158, 12.716], [3.306, 8.843, 26.884], [6.725, 0.53, 18.903], [9.543, 3.739, 21.203], [8.518, 7.088, 24.919], [3.01, 10.52, 22.846], [8.353, 10.656, 22.799], [0.866, 8.838, 26.931], [6.239, 7.194, 21.54], [2.015, 7.088, 26.508], [8.341, 3.569, 22.755], [5.801, 3.586, 25.11], [9.718, 1.855, 23.172], [1.899, 1.749, 23.025], [2.95, 3.574, 22.84], [0.551, 3.585, 25.111], [6.123, 5.334, 26.931], [0.515, 1.713, 21.479], [1.667, 10.463, 21.261], [9.687, 10.504, 21.298], [2.017, 3.585, 26.505], [9.637, 1.065, 15.32], [6.725, 3.49, 17.654], [0.544, 7.087, 25.118], [4.466, 8.744, 23.246], [0.542, 10.589, 25.117], [8.215, 7.041, 22.818], [2.013, 10.589, 26.508], [8.558, 8.838, 26.874], [3.893, 5.541, 20.154], [0.438, 5.329, 21.519], [3.308, 1.838, 26.88], [3.273, 3.584, 24.922], [5.69, 5.096, 21.411], [5.793, 7.088, 25.12], [0.871, 5.335, 26.931], [9.929, 8.838, 25.404], [4.684, 5.335, 25.407], [2.263, 7.313, 18.53], [7.008, 10.622, 21.194], [9.62, 8.832, 23.292], [8.514, 10.588, 24.917], [4.442, 3.489, 21.514], [4.372, 1.744, 23.299], [6.118, 8.837, 26.934], [4.562, 10.459, 21.504], [1.876, 5.378, 23.022], [0.866, 1.841, 26.932], [5.358, 1.572, 19.646], [0.42, 8.8, 21.713], [2.006, 6.052, 15.205], [3.312, 5.336, 26.876], [8.558, 1.832, 26.876], [9.078, 4.406, 18.464], [0.795, 3.546, 17.05], [3.653, 7.104, 19.421], [6.042, 9.119, 19.685], [5.795, 9.011, 21.441], [3.92, 8.154, 20.914], [2.939, 3.324, 18.626], [7.159, 5.272, 22.85], [1.313, 10.448, 14.066], [3.633, 6.816, 15.122], [1.602, 7.135, 21.244], [3.625, 8.197, 16.118], [6.808, 5.263, 19.647], [0.87, 5.056, 19.425], [0.845, 6.127, 14.18], [6.483, 2.304, 16.366], [6.255, 3.018, 15.112], [6.926, 3.402, 21.136], [6.643, 0.975, 17.07], [6.879, 0.663, 11.262], [1.832, 8.802, 23.19], [4.939, 7.323, 18.391], [7.656, 3.772, 19.052], [1.574, 3.54, 21.376], [9.528, 7.135, 21.336], [4.753, 5.695, 15.756], [10.639, 4.936, 13.57], [8.094, 2.022, 19.316], [10.337, 0.704, 13.848], [1.281, 3.519, 18.648], [7.168, 1.832, 23.065]]}, "run_times": ["melt and quench of 2 cells with the learned potential PET-MAD, 64 runs (175 atoms): 2,237 to 7,540 s each on 4 vCPUs (AMD EPYC, Intel Xeon).", "r²SCAN relaxation, 126 runs (175 atoms): 213 to 1,659 s each on 16 vCPUs (AMD EPYC, Intel Xeon).", "HSE06 single point, 3 runs (175 atoms): 982 to 1,616 s each on 16 vCPUs (AMD EPYC, Intel Xeon)."]}